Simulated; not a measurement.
{"formula": "LaZnB5O10", "space_group": "P2_1/c", "property": "elastic stiffness", "method": {"name": "r²SCAN, from the stresses under strains of about 1% with the atoms relaxed, at 0 K", "program": "dft", "known_error": "In our tests of r²SCAN on semiconductors and insulators without moments, the bulk modulus was typically 6% from the measured one (167 crystals), and the shear modulus 4%, mostly too high (57)."}, "notes": ["The constants are the independent ones, in Voigt's notation, with x along a and y in the plane of a and b.", "The first three moduli are a polycrystal's, as Hill's means of Reuss's and Voigt's bounds, and they give the sound speeds and the Debye temperature. The hydrostatic bulk modulus is a single crystal's, in the limit of zero pressure. The minimum conductivity is Cahill's estimate of what vibrations alone would carry in the same solid fully disordered, at high temperature, and isn't the crystal's.", "An elastically stable crystal can still have unstable vibrations.", "The remaining notes are on the crystal's structure and ground state.", "The gap in r²SCAN is typically 20 to 30% too narrow, by our tests."], "structure": {"cell": {"a": 8.783, "b": 7.61, "c": 12.674, "beta": 131.26}, "sites": [["La", "4e", 0.0537, 0.1842, 0.2348], ["Zn", "4e", 0.4903, 0.5877, 0.8802], ["B", "4e", 0.0957, 0.6728, 0.6103], ["B", "4e", 0.1576, 0.5945, 0.0071], ["B", "4e", 0.2683, 0.0345, 0.0521], ["B", "4e", 0.3559, 0.5832, 0.2671], ["B", "4e", 0.4888, 0.1847, 0.9156], ["O", "4e", 0.0306, 0.7202, 0.9916], ["O", "4e", 0.085, 0.108, 0.9152], ["O", "4e", 0.1207, 0.5391, 0.8915], ["O", "4e", 0.2146, 0.7195, 0.2397], ["O", "4e", 0.2281, 0.5224, 0.6433], ["O", "4e", 0.3184, 0.6253, 0.5098], ["O", "4e", 0.3221, 0.5373, 0.1384], ["O", "4e", 0.3273, 0.0805, 0.8136], ["O", "4e", 0.4389, 0.1531, 0.4328], ["O", "4e", 0.44, 0.1545, 0.1276]], "relaxed_in": "r²SCAN", "starting_structure": "a measured one from the Crystallography Open Database"}, "values": {"bulk_modulus_GPa": 160, "shear_modulus_GPa": 74.0, "young_modulus_GPa": 192, "poisson_ratio": 0.3, "elastically_stable": true, "elastic_constants_GPa": {"C11": 226, "C12": 109, "C13": 137, "C22": 263, "C23": 122, "C33": 238, "C44": 93.4, "C55": 88.3, "C66": 87.0, "C15": 38.1, "C25": 3.8, "C35": 7.6, "C46": -4.6}, "density_g_per_cm3": 4.36, "hydrostatic_bulk_modulus_GPa": 158, "bulk_modulus_bounds_GPa": [158, 162], "shear_modulus_bounds_GPa": [70.2, 77.8], "universal_anisotropy_index": 0.57, "bulk_over_shear_modulus": 2.17, "young_moduli_along_x_y_z_GPa": [127, 190, 139], "linear_compressibilities_along_x_y_z_per_TPa": [2.7, 1.91, 1.72], "longitudinal_sound_speed_km_per_s": 7.7, "transverse_sound_speed_km_per_s": 4.12, "mean_sound_speed_km_per_s": 4.6, "debye_temperature_K": 650, "minimum_lattice_thermal_conductivity_W_per_m_K": 2.0}, "ground_state": {"method": "r²SCAN", "program": "dft", "energy_above_hull_meV_per_atom": 0, "magnetic_order": "none"}, "run_times": {"this_property": ["r²SCAN relaxation in a fixed cell for the elastic constants, 2 runs (68 atoms, 36 k-points): 5 s (5 steps) and 5 s (6 steps) on one H100 GPU.", "r²SCAN relaxation in a fixed cell for the elastic constants, 7 runs (68 atoms, 36 k-points): from 26 s (3 steps) to 78 s (6 steps) on 16 vCPUs (AMD EPYC), summing to 6.8 min.", "Together these used 1.8 vCPU-hours and 10 s of an H100."]}}